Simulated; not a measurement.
{"formula": "TlBi2CuS4", "space_group": "Cmcm", "property": "relaxed structure and formation energy", "method": {"name": "r²SCAN+rVV10", "program": "dft"}, "notes": ["A learned potential took the relaxation's first steps, and DFT finished it. No distortion of lower symmetry was looked for, except any that an order of spins or orbitals brings, so the crystal may be unstable against one.", "The values with spin–orbit coupling rest on a further run, with no atom moved. All the others leave it out. In our tests on four compounds of Pb, formation energies lay 0.12 eV per atom below measured enthalpies on average without the coupling, and 0.03 below with it.", "The hull is built from a list of measured and predicted phases of these elements, in the same method. Most of those were relaxed by a learned potential and then loosely by DFT, which in a few left the potential's cell as it was.", "In our tests the cohesive energies of 22 transition metals missed by 0.4 eV per atom on average, and a compound carries its elements' errors in proportion.", "Without spin–orbit coupling, which lowers free atoms of Tl, Pb, Bi and Po, the cohesive energy is too high.", "A label such as S1 counts that element's sites, in the structure's order.", "Our list of phases has no other structure of this formula, so none was compared.", "Its two gaps alone don't show whether spin–orbit coupling has inverted the bands.", "r²SCAN+rVV10 puts Cu's and Ag's filled d levels too high, so such a compound's gap is typically 0.6 to 1.1 eV too narrow, and can close.", "With spin–orbit coupling a gap in r²SCAN+rVV10 is usually too narrow, unless the bands are inverted, so it needn't be nearer the real one than the gap without."], "caution": "Some of these results are doubtful; see the notes after them.", "values": {"formation_energy_eV_per_atom": -0.422, "energy_above_hull_meV_per_atom": 14, "cohesive_energy_eV_per_atom": 3.41, "band_gap_eV": 0.52, "gap_is_direct": false, "least_direct_gap_eV": 0.64, "density_g_per_cm3": 7.02, "volume_Å3_per_atom": 24.06, "magnetic_order": "none", "formation_energy_with_spin_orbit_eV_per_atom": -0.323, "band_gap_with_spin_orbit_eV": 0.2, "least_direct_gap_with_spin_orbit_eV": 0.33, "dimensions_of_bonding": 3, "is_polar": false, "nearest_neighbours_Å": {"Cu–S": 2.3, "Bi–S": 2.79, "Tl–S": 3.15}, "neighbours": {"Tl": "6 S (2 at 3.15 and 4 at 3.28 Å) [distorted TlS₆ trigonal prism; 2 more S at 3.81 Å]", "Bi": "6 S (2 at 2.79, 2 at 2.81 and 2 at 2.85 Å) [BiS₆ octahedron, angles 85 to 95°]", "Cu": "4 S (2 at 2.30 and 2 at 2.41 Å) [CuS₄ tetrahedron, angles 104 to 122°]", "S1": "4 Bi at 2.85 Å", "S2": "2 Cu at 2.30 Å (122° apart), 2 Bi at 2.81 Å and 2 Tl at 3.15 Å", "S3": "1 Cu at 2.41 Å, 3 Bi (2 at 2.79 and 1 at 2.81 Å) and 2 Tl at 3.28 Å"}, "shortest_distances_of_other_pairs_Å": {"Bi–Cu": 3.37, "Tl–Cu": 3.55}, "lowest_mixture_of_other_formulas": [{"formula": "BiCuS2", "space_group": "Pnma", "share_of_atoms": 0.5, "formation_energy_eV_per_atom": -0.37, "structure_is_from": "the Materials Project"}, {"formula": "TlBiS2", "space_group": "R-3m", "share_of_atoms": 0.5, "formation_energy_eV_per_atom": -0.502, "structure_is_from": "the Materials Project"}], "energy_above_that_mixture_meV_per_atom": 14}, "structure": {"cell": {"a": 4.017, "b": 13.587, "c": 14.105}, "sites": [["Tl", "4c", 0, 0.1056, 0.25], ["Bi", "8f", 0, 0.3648, 0.0596], ["Cu", "4c", 0, 0.844, 0.25], ["S", "4a", 0, 0, 0], ["S", "4c", 0, 0.4267, 0.25], ["S", "8f", 0, 0.265, 0.6152]], "relaxed_in": "r²SCAN+rVV10", "before_relaxation": {"source": "a calculated one from the Alexandria database", "space_group": "Cmcm", "cell": {"a": 4.059, "b": 13.812, "c": 14.294}, "sites": [["Tl", "4c", 0, 0.1049, 0.25], ["Bi", "8f", 0, 0.3651, 0.0586], ["Cu", "4c", 0, 0.8462, 0.25], ["S", "4a", 0, 0, 0], ["S", "4c", 0, 0.425, 0.25], ["S", "8f", 0, 0.2626, 0.6139]]}}, "notes_on_the_results": {"notes": ["With a gap as narrow as this crystal's, r²SCAN+rVV10 can put the wrong valley lowest, as it does in Ge.", "Through its 6 S, Tl shares faces with 2 Tl, edges with 2 Bi and 3 Cu, and corners with 12 Bi and 2 Cu. Through its 6 S, Bi shares edges with 1 Tl, 5 Bi and 2 Cu, and corners with 6 Tl, 3 Bi (Bi–S–Bi 145 to 180°) and 1 Cu. Through its 4 S, Cu shares edges with 3 Tl and 4 Bi, and corners with 2 Tl, 2 Bi and 2 Cu (Cu–S–Cu 122°).", "The formation energy is relative to hcp Tl, rhombohedral Bi, fcc Cu and orthorhombic S₈.", "No moments survive from a start with parallel spins.", "The band gap is indirect, from a point near k = (0, 0.45, 0.29) to the zone-boundary point k = (0, 1, 0). At their nearest, the two edges' k-points lie 0.28 Å⁻¹ apart. The least direct gap lies at the zone-boundary point k = (0, 1, 0). Here k is in the reciprocal axes of the conventional cell."], "on_the_method": {"known_error": "On compounds with a large volume per atom in our tests, it missed measured formation enthalpies by 0.06 eV per atom and volumes by 1.7% on average. Its competing phases and elements may have used any of our builds. Put on one zero, their energies agreed within 0.13 meV per atom in nine of ten, but about one magnetic run in fifty ended in another state."}}, "run_times": {"relaxation_and_ground_state": ["The learned potential PET-MAD, first guess at the structure, which DFT may not use (16 atoms): 10 s on 4 vCPUs (AMD EPYC).", "r²SCAN+rVV10 single point, 3 runs (16 atoms): from 21 s (40 k-points) to 39 s (96 k-points) on 4 vCPUs (Intel Xeon), summing to 88 s.", "r²SCAN+rVV10 relaxation, 2 runs (16 atoms): 14 s (96 k-points, 2 steps) and 16 s (48 k-points, 7 steps) on 16 vCPUs (Intel Xeon).", "r²SCAN+rVV10 single point with band energies, 3 runs (16 atoms, 80 k-points): from 9 s (bands at 14 k-points) to 22 s (bands at 85 k-points) on 16 vCPUs (Intel Xeon), summing to 41 s.", "r²SCAN+rVV10+SOC single point with band energies, 2 runs (16 atoms, 40 k-points): 23 s (bands at 11 k-points) and 30 s (with a search for the band edges over many further k-points) on 16 vCPUs (Intel Xeon).", "Together these used 40 vCPU-minutes."]}}